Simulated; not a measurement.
{"formula": "Ti2TaMo2", "space_group": "R-3m", "property": "magnetic moments under pressure", "method": {"name": "r²SCAN, from cells of slightly less and more volume with the shape and atoms relaxed, at 0 K", "program": "dft", "known_error": "In our tests of r²SCAN on three strongly magnetic metals, the net moment's fall with pressure was within 12% of the measured one in two of them, but three times too small in YFe₂, and in 29 crystals whose d ln m/d ln V was 1 or more, another meta-GGA found no magnetic order in half, and typically differed by a factor of two in the rest."}, "notes": ["The values leave out spin–orbit coupling."], "caution": "The crystal's structure or ground state is in some doubt; see the notes after the results.", "values": {"log_moment_slope_with_log_volume": 6.91, "hydrostatic_bulk_modulus_GPa": 184}, "structure": {"cell": {"a": 4.505, "c": 14.006}, "sites": [["Ti", "6c", 0, 0, 0.2107], ["Ta", "3a", 0, 0, 0], ["Mo", "6c", 0, 0, 0.407]], "relaxed_in": "r²SCAN", "starting_structure": "a calculated one from the Alexandria database"}, "ground_state": {"method": "r²SCAN", "program": "dft", "energy_above_hull_meV_per_atom": 0, "magnetic_order": "ferromagnetic", "kind_of_order_is_decided_in_this_method": false}, "notes_on_the_results": {"notes": ["With 2% less and more volume (steps of 0.02 in ln V), and the shape and atoms relaxed, in the same magnetic order, the pressure changes by +3.80 and −3.54 GPa, which is a bulk modulus of 184 GPa. Each 1% of volume changes a by 0.33% and c by 0.34%.", "The integral of the spin density's size, which is 0.07 μB per atom, changes by −16.26% when squeezed and by +11.36% when stretched, so d ln m/d ln V is 6.91. The net moment changes by −0.038 and +0.022 μB per formula unit.", "The remaining notes are on the crystal's structure and ground state.", "The magnetic order is undecided, since the lowest states are too close to rank with confidence. DFT often gives a metal weak moments that the real one lacks, so this one's may not be real."]}, "run_times": {"this_property": ["r²SCAN relaxation in a fixed cell, 5 runs (5 atoms, 11×11×11 k-mesh, spin-polarised): from 14 s (2 steps) to 19 s (3 steps) on 16 vCPUs (AMD EPYC), summing to 85 s."]}}